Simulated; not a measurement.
{"formula": "SiC", "space_group": "P6_3mc", "property": "phonon-limited carrier mobility", "of": {"carriers": "holes"}, "method": {"name": "Iterated Boltzmann equation with all phonons and electron–phonon matrix elements in PBEsol at the structure given, dipoles and quadrupoles included, on bands that our own script fitted to HSE06's, with spin–orbit coupling in the bands but not in the permittivities", "program": "ABINIT 10.8.3, and our DFT code for HSE06's bands", "known_error": "It leaves out defects, dopants and two-phonon scattering, and in our tests on ten mobilities it gave 0.7 to 3.2 times the measured value, and typically 1.7 times."}, "notes": ["The conductivity mass is the harmonic mean over three axes.", "Values without an axis are means over directions.", "The acoustic phonons' share is that of the resistivity's mean over directions, on the coarser mesh of wavevectors.", "The remaining notes are on the crystal's structure and ground state.", "A crystal with this formula and space group has been made, but this one began from another, predicted structure, and needn't have the same arrangement of atoms.", "The gap in r²SCAN is typically 20 to 30% too narrow, by our tests."], "caution": "The crystal's structure or ground state is in some doubt; see the notes after the results.", "structure": {"cell": {"a": 3.078, "c": 10.076}, "sites": [["Si", "2a", 0, 0, 0], ["Si", "2b", "1/3", "2/3", 0.25], ["C", "2a", 0, 0, 0.1874], ["C", "2b", "1/3", "2/3", 0.4381]], "relaxed_in": "r²SCAN", "starting_structure": "a calculated one from the Alexandria database"}, "values": {"drift_mobility_300K_cm2_per_V_s": 120, "drift_mobility_by_axis_300K_cm2_per_V_s": {"a": 130, "c": 120}, "weighted_mobility_300K_cm2_per_V_s": 340, "diffusion_coefficient_300K_cm2_per_s": 3.1, "momentum_relaxation_time_300K_fs": 90, "acoustic_branches_share_of_resistance_to_nearest_5_percent": 40, "conductivity_mass_300K_in_electron_masses": 1.3, "conductivity_mass_by_axis_300K_in_electron_masses": {"a": 1.2, "c": 1.4}, "density_of_states_mass_of_all_valleys_300K_in_electron_masses": 2.0, "effective_density_of_states_300K_1e19_per_cm3": 6.9, "modelled_seebeck_coefficient_at_1e18_per_cm3_300K_microvolt_per_K": 550, "modelled_highest_power_factor_300K_microwatt_per_cm_K2": 49, "electronic_permittivity": 6.4, "static_permittivity": 9.8, "highest_phonon_energy_meV": 121}, "ground_state": {"method": "r²SCAN", "program": "our DFT code", "energy_above_hull_meV_per_atom": 0, "magnetic_order": "none"}, "notes_on_the_results": {"notes": ["The holes lie in one valley at Γ. The band nearest the gap holds 84% of the holes, and the next bands hold the rest.", "The permittivities are PBEsol's, with its gap widened by 1.03 eV, as much as HSE06 widens it between PBEsol's edges. 1/ε∞ − 1/ε₀, together with the polar phonons' energy, sets how strongly those of long wavelength scatter. At shorter wavelengths the scattering keeps more of PBEsol's own screening.", "The Seebeck coefficient and the power factor are from a model with these carriers alone, in which the conductivity is a power of the energy, fitted to the Boltzmann equation's solution. The power factor is the highest within the doping that the model covers, at about 10²⁰ per cm³. The model leaves out scattering by dopants, screening by their carriers, and phonon drag. In our tests on 19 samples of seven crystals, within the doping that it covers, it gave 0.3 to 1.4 times the measured Seebeck coefficients, and typically 0.8 times. It gave 1.2 to 6 times four measured power factors. Whether a crystal with so wide a gap can be doped that far isn't calculated. With a third as many wavevectors the power factor is 16% higher.", "With PBEsol's own bands (conductivity mass 1.3 mₑ) and electronic permittivity (7.2), the mobility would be about the same. With a third as many wavevectors for the carriers, the mobility changes by under 2%. That is for the mean. The coarser mesh gives 120 in every direction.", "The remaining notes are on the crystal's structure and ground state.", "Another structure of this formula is level with the crystal within the error of its estimate. The estimate rests on a stored DFT result in VASP's r²SCAN, shifted by a fit to the scale of our DFT code's r²SCAN. Only the shift depends on a structure that a learned potential relaxed."]}, "run_times": {"this_property": ["ABINIT, PBEsol search for band valleys with its ground state (8 atoms, bands with spin–orbit coupling): 4.2 min on 32 vCPUs (Intel Xeon).", "ABINIT, PBEsol DFPT electron–phonon coupling with its ground state and iterative Boltzmann mobilities (8 atoms, 50-point q-mesh, k-meshes up to 50×50×14 near the band edge, bands with spin–orbit coupling): 55 min on 60 vCPUs (AMD EPYC)."]}}